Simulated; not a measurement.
{"formula": "Zr5S2", "space_group": "C2/c", "property": "plasma frequency and Fermi velocity", "method": {"name": "r²SCAN", "program": "The DFT code and BoltzTraP2 26.3.1", "known_error": "In our tests on 28 metals, its plasma frequencies missed the measured ones by 13% in the median and were mostly too high, most of all in the magnets Fe and FeSn, at 1.7 and 2.6 times the measured."}, "notes": ["BoltzTraP2 interpolated the bands from 1567 irreducible k-points. The sums over the Fermi surface are at 300 K, without spin–orbit coupling. The plasma frequency is Drude's, unscreened. All electrons are taken to have one mean free path λ, which isn't calculated. Correlations that make electrons heavier are left out."], "structure": {"cell": {"a": 13.926, "b": 6.188, "c": 6.437, "beta": 97.58}, "sites": [["Zr", "4e", 0, 0.0897, 0.25], ["Zr", "8f", 0.0956, 0.4144, 0.9296], ["Zr", "8f", 0.2155, 0.1172, 0.2802], ["S", "8f", 0.1052, 0.2065, 0.5881]], "relaxed_in": "r²SCAN", "starting_structure": "a calculated one from the Alexandria database"}, "values": {"plasma_frequency_eV": 2.2, "rms_fermi_velocity_1e5_m_per_s": 2.56, "resistivity_times_mean_free_path_1e-16_ohm_m2": 28.1, "lowest_plasma_frequency_eV": 1.61, "highest_plasma_frequency_eV": 2.5, "resistivity_times_mean_free_path_along_best_axis_1e-16_ohm_m2": 22.7, "resistivity_times_mean_free_path_along_worst_axis_1e-16_ohm_m2": 47.7}, "ground_state": {"method": "r²SCAN", "program": "dft", "energy_above_hull_meV_per_atom": 58, "magnetic_order": "none"}, "notes_on_the_results": {"notes": ["The plasma frequency is 2.50 eV at 31° from the normal to the ab plane, 2.37 at 7° from [10−1] and 1.61 along b, with a root mean square of 2.20. On their own k-mesh, these sums have 0.55 states per eV and atom at the Fermi level.", "The resistivity times λ is 22.7 × 10⁻¹⁶ Ω m² at 12° from [101], 23.9 at 29° from [10−1] and 47.7 along b, with a harmonic mean of 28.1."]}, "run_times": {"this_property": ["r²SCAN single point with band energies, 7 runs (14 atoms, 162 k-points): from 14 s (bands at 82 k-points) to 79 s (bands at 1,567 k-points) on 16 vCPUs (AMD EPYC), summing to 3.6 min.", "BoltzTraP2, band interpolation and Boltzmann transport, 4 runs (14 atoms, 8 bands): from 2 s (82 irreducible k-points) to 12 s (1,567 irreducible k-points) on 4 vCPUs (AMD EPYC), summing to 20 s.", "Together these used 59 vCPU-minutes."]}}